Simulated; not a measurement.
{"series": "Ions by the loss of Cl from TiCl₄₋ₙBrₙ, in the gas", "what_changes": "the number of Cl ligands that Br replaces, n", "about": "These values are gathered from the members' own records, and the series may have further members that aren't given here. A pair of members is compared in the methods that have both. The methods disagree on it if two put it in opposite orders, each by more than any stated margin, and it's otherwise too close to tell if one is within that margin. Signs are counted likewise. A percentage is null where the mean size is within the margin. Agreement between methods doesn't show that they're right.", "quantities": [{"quantity": "the threshold at 0 K of dissociative attachment, with the electron on what is lost, in eV", "methods_and_checks": ["A threshold is the least energy that an electron has to bring for the parts at rest, with no barrier or resonance calculated, and a negative one means that the step gives out energy. Single points in PySCF, in a triple-zeta basis with diffuse functions (quadruple zeta for CCSD(T)), on ωB97X-D3(BJ) structures, with a shared spin–orbit shift and, unless the value is vertical, zero-point energy. A member may never have been made. Each ion has the lowest form that any start reached. Other isomers weren't searched for, and may lie lower. Thresholds of attachment aren't checked against measurements."], "members": [{"member": "e⁻ + TiCl4 → TiCl3 + Cl⁻", "note": "ωB97M-V is 0.41 eV from CCSD(T) for this value, so the main value is unsure. CCSD(T) is unsure, since its triples move it by 0.64 eV for this value.", "ωB97M-V": 0.03, "PBE0-D3(BJ)": 0.27, "r²SCAN-D4": 0.58, "B2GP-PLYP-D3(BJ)": 0.51, "CCSD(T)": 0.44}, {"member": "e⁻ + TiCl3Br → TiCl2Br + Cl⁻", "note": "ωB97M-V is 0.43 eV from CCSD(T) for this value, so the main value is unsure. CCSD(T) is unsure, since its triples move it by 0.66 eV for this value.", "ωB97M-V": 0.02, "PBE0-D3(BJ)": 0.28, "r²SCAN-D4": 0.59, "B2GP-PLYP-D3(BJ)": 0.54, "CCSD(T)": 0.46}, {"member": "e⁻ + TiCl2Br2 → TiClBr2 + Cl⁻", "note": "ωB97M-V is 0.45 eV from CCSD(T) for this value, so the main value is unsure. CCSD(T) is unsure, since its triples move it by 0.68 eV for this value.", "ωB97M-V": 0.02, "PBE0-D3(BJ)": 0.28, "r²SCAN-D4": 0.59, "B2GP-PLYP-D3(BJ)": 0.58, "CCSD(T)": 0.47}, {"member": "e⁻ + TiClBr3 → TiBr3 + Cl⁻", "note": "ωB97M-V is 0.47 eV from CCSD(T) for this value, so the main value is unsure. CCSD(T) is unsure, since its triples move it by 0.70 eV for this value.", "ωB97M-V": 0.01, "PBE0-D3(BJ)": 0.28, "r²SCAN-D4": 0.59, "B2GP-PLYP-D3(BJ)": 0.62, "CCSD(T)": 0.49}], "agreement": {"margin": 0.05, "all methods": {"on_each_member's_sign": {"agree": 0, "disagree": 0, "too_close_to_tell": 4}, "on_each_pair's_order": {"agree": 0, "disagree": 0, "too_close_to_tell": 6}}, "PBE0-D3(BJ) against ωB97M-V": {"on_each_member's_sign": {"agree": 0, "disagree": 0, "too_close_to_tell": 4}, "on_each_pair's_order": {"agree": 0, "disagree": 0, "too_close_to_tell": 6}, "mean_difference": 0.258, "mean_absolute_difference_as_percent_of_the_mean_size": null, "mean_absolute_difference_in_changes_between_members_as_percent_of_their_mean_size": null}, "r²SCAN-D4 against ωB97M-V": {"on_each_member's_sign": {"agree": 0, "disagree": 0, "too_close_to_tell": 4}, "on_each_pair's_order": {"agree": 0, "disagree": 0, "too_close_to_tell": 6}, "mean_difference": 0.567, "mean_absolute_difference_as_percent_of_the_mean_size": null, "mean_absolute_difference_in_changes_between_members_as_percent_of_their_mean_size": null}, "B2GP-PLYP-D3(BJ) against ωB97M-V": {"on_each_member's_sign": {"agree": 0, "disagree": 0, "too_close_to_tell": 4}, "on_each_pair's_order": {"agree": 0, "disagree": 0, "too_close_to_tell": 6}, "mean_difference": 0.542, "mean_absolute_difference_as_percent_of_the_mean_size": null, "mean_absolute_difference_in_changes_between_members_as_percent_of_their_mean_size": null}, "CCSD(T) against ωB97M-V": {"on_each_member's_sign": {"agree": 0, "disagree": 0, "too_close_to_tell": 4}, "on_each_pair's_order": {"agree": 0, "disagree": 0, "too_close_to_tell": 6}, "mean_difference": 0.445, "mean_absolute_difference_as_percent_of_the_mean_size": null, "mean_absolute_difference_in_changes_between_members_as_percent_of_their_mean_size": null}}}, {"quantity": "the threshold at 0 K of dissociative ionisation, in eV", "methods_and_checks": ["A threshold is the least energy that an electron has to bring for the parts at rest, with no barrier or resonance calculated, and a negative one means that the step gives out energy. Single points in PySCF, in a triple-zeta basis with diffuse functions (quadruple zeta for CCSD(T)), on ωB97X-D3(BJ) structures, with a shared spin–orbit shift and, unless the value is vertical, zero-point energy. A member may never have been made. Each ion has the lowest form that any start reached. Other isomers weren't searched for, and may lie lower. The check that follows covers only the members that are marked as within it. On 16 measured thresholds of dissociative ionisation (of halomethanes, three hydrides and three carbonyls), ωB97M-V is off by a mean of 0.25 eV (2.1%), which passes the limit of 3% that was set beforehand, as do its trends."], "members": [{"member": "e⁻ + TiCl4 → TiCl3⁺ + Cl + 2 e⁻", "ωB97M-V": 12.79, "PBE0-D3(BJ)": 12.77, "r²SCAN-D4": 12.82, "B2GP-PLYP-D3(BJ)": 12.77, "CCSD(T)": 12.82}, {"member": "e⁻ + TiCl3Br → TiCl2Br⁺ + Cl + 2 e⁻", "ωB97M-V": 12.7, "PBE0-D3(BJ)": 12.67, "r²SCAN-D4": 12.72, "B2GP-PLYP-D3(BJ)": 12.65, "CCSD(T)": 12.71}, {"member": "e⁻ + TiCl2Br2 → TiClBr2⁺ + Cl + 2 e⁻", "ωB97M-V": 12.62, "PBE0-D3(BJ)": 12.57, "r²SCAN-D4": 12.62, "B2GP-PLYP-D3(BJ)": 12.54, "CCSD(T)": 12.6}, {"member": "e⁻ + TiClBr3 → TiBr3⁺ + Cl + 2 e⁻", "ωB97M-V": 12.54, "PBE0-D3(BJ)": 12.49, "r²SCAN-D4": 12.53, "B2GP-PLYP-D3(BJ)": 12.43, "CCSD(T)": 12.51}], "agreement": {"margin": 0.05, "all methods": {"on_each_member's_sign": {"agree": 4, "disagree": 0}, "on_each_pair's_order": {"agree": 6, "disagree": 0}}, "PBE0-D3(BJ) against ωB97M-V": {"on_each_member's_sign": {"agree": 4, "disagree": 0}, "on_each_pair's_order": {"agree": 6, "disagree": 0}, "mean_difference": -0.0375, "mean_absolute_difference_as_percent_of_the_mean_size": 0.3, "mean_absolute_difference_in_changes_between_members_as_percent_of_their_mean_size": 13.3}, "r²SCAN-D4 against ωB97M-V": {"on_each_member's_sign": {"agree": 4, "disagree": 0}, "on_each_pair's_order": {"agree": 6, "disagree": 0}, "mean_difference": 0.01, "mean_absolute_difference_as_percent_of_the_mean_size": 0.1, "mean_absolute_difference_in_changes_between_members_as_percent_of_their_mean_size": 16.9}, "B2GP-PLYP-D3(BJ) against ωB97M-V": {"on_each_member's_sign": {"agree": 4, "disagree": 0}, "on_each_pair's_order": {"agree": 6, "disagree": 0}, "mean_difference": -0.065, "mean_absolute_difference_as_percent_of_the_mean_size": 0.5, "mean_absolute_difference_in_changes_between_members_as_percent_of_their_mean_size": 36.1}, "CCSD(T) against ωB97M-V": {"on_each_member's_sign": {"agree": 4, "disagree": 0}, "on_each_pair's_order": {"agree": 6, "disagree": 0}, "mean_difference": -0.0025, "mean_absolute_difference_as_percent_of_the_mean_size": 0.2, "mean_absolute_difference_in_changes_between_members_as_percent_of_their_mean_size": 25.3}}}, {"quantity": "the threshold at 0 K of dissociative attachment, with the electron on what remains, in eV", "methods_and_checks": ["A threshold is the least energy that an electron has to bring for the parts at rest, with no barrier or resonance calculated, and a negative one means that the step gives out energy. Single points in PySCF, in a triple-zeta basis with diffuse functions (quadruple zeta for CCSD(T)), on ωB97X-D3(BJ) structures, with a shared spin–orbit shift and, unless the value is vertical, zero-point energy. A member may never have been made. Each ion has the lowest form that any start reached. Other isomers weren't searched for, and may lie lower. Thresholds of attachment aren't checked against measurements."], "members": [{"member": "e⁻ + TiCl4 → TiCl3⁻ + Cl", "note": "ωB97M-V is 0.57 eV from CCSD(T) for this value, so the main value is unsure. CCSD(T) is unsure, since its triples move it by 1.02 eV for this value.", "ωB97M-V": 1.43, "PBE0-D3(BJ)": 1.76, "r²SCAN-D4": 2.32, "B2GP-PLYP-D3(BJ)": 2.01, "CCSD(T)": 2.0}, {"member": "e⁻ + TiCl3Br → TiCl2Br⁻ + Cl", "note": "ωB97M-V is 0.60 eV from CCSD(T) for this value, so the main value is unsure. CCSD(T) is unsure, since its triples move it by 1.06 eV for this value.", "ωB97M-V": 1.33, "PBE0-D3(BJ)": 1.67, "r²SCAN-D4": 2.24, "B2GP-PLYP-D3(BJ)": 1.98, "CCSD(T)": 1.93}, {"member": "e⁻ + TiCl2Br2 → TiClBr2⁻ + Cl", "note": "ωB97M-V is 0.63 eV from CCSD(T) for this value, so the main value is unsure. CCSD(T) is unsure, since its triples move it by 1.10 eV for this value.", "ωB97M-V": 1.23, "PBE0-D3(BJ)": 1.6, "r²SCAN-D4": 2.17, "B2GP-PLYP-D3(BJ)": 1.95, "CCSD(T)": 1.86}, {"member": "e⁻ + TiClBr3 → TiBr3⁻ + Cl", "note": "ωB97M-V is 0.66 eV from CCSD(T) for this value, so the main value is unsure. CCSD(T) is unsure, since its triples move it by 1.15 eV for this value.", "ωB97M-V": 1.15, "PBE0-D3(BJ)": 1.55, "r²SCAN-D4": 2.13, "B2GP-PLYP-D3(BJ)": 1.94, "CCSD(T)": 1.82}], "agreement": {"margin": 0.05, "all methods": {"on_each_member's_sign": {"agree": 4, "disagree": 0}, "on_each_pair's_order": {"agree": 2, "disagree": 0, "too_close_to_tell": 4}}, "PBE0-D3(BJ) against ωB97M-V": {"on_each_member's_sign": {"agree": 4, "disagree": 0}, "on_each_pair's_order": {"agree": 5, "disagree": 0, "too_close_to_tell": 1}, "mean_difference": 0.36, "mean_absolute_difference_as_percent_of_the_mean_size": 28.0, "mean_absolute_difference_in_changes_between_members_as_percent_of_their_mean_size": 25.5}, "r²SCAN-D4 against ωB97M-V": {"on_each_member's_sign": {"agree": 4, "disagree": 0}, "on_each_pair's_order": {"agree": 5, "disagree": 0, "too_close_to_tell": 1}, "mean_difference": 0.93, "mean_absolute_difference_as_percent_of_the_mean_size": 72.4, "mean_absolute_difference_in_changes_between_members_as_percent_of_their_mean_size": 31.9}, "B2GP-PLYP-D3(BJ) against ωB97M-V": {"on_each_member's_sign": {"agree": 4, "disagree": 0}, "on_each_pair's_order": {"agree": 2, "disagree": 0, "too_close_to_tell": 4}, "mean_difference": 0.685, "mean_absolute_difference_as_percent_of_the_mean_size": 53.3, "mean_absolute_difference_in_changes_between_members_as_percent_of_their_mean_size": 74.5}, "CCSD(T) against ωB97M-V": {"on_each_member's_sign": {"agree": 4, "disagree": 0}, "on_each_pair's_order": {"agree": 5, "disagree": 0, "too_close_to_tell": 1}, "mean_difference": 0.618, "mean_absolute_difference_as_percent_of_the_mean_size": 48.1, "mean_absolute_difference_in_changes_between_members_as_percent_of_their_mean_size": 35.1}}}]}